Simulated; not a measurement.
{"fragment": "F", "formula": "F", "face": "tetragonal MoSi₂(112)", "about": "Part of a network of reactions for the thermal atomic layer deposition of MoSi2 on itself. The slab was cut from the crystal at rev-vdW-DF2's lattice (a = 3.215, c = 7.867 Å), and is 8.3 Å thick, with its lowest 57% of atoms held and Si outermost. In rev-vdW-DF2 it had the lowest surface energy of 19 endings of 9 low-index faces that aren't polar, each in its smallest cell, at chemical potentials midway between those of the film's equilibria with its two neighbouring solids. In rev-vdW-DF2's tests of this slab with Cl, CO and an adatom, a finer k-mesh than the energies' moved an energy of adsorption by up to 0.02 eV (1.8%), a wider cell (where the site was the same) by 0.03 eV (2.3%), and more held layers by 0.09 eV (7.4%), where the percentages are of those energies' mean size. Its outer atoms shift off their symmetric places, in patterns that lie within 0.02 eV a cell of one another. The film is taken to be this form of the crystal, though it may grow in another, or be amorphous.", "method": "Plane-wave PAW DFT. rev-vdW-DF2 made the structures and vibrations, from starts that learned potentials proposed, and r²SCAN+rVV10, optB88-vdW and RPBE are single points on those structures. optB88-vdW is close kin to rev-vdW-DF2, so their agreement shows little, and RPBE has no dispersion, so it binds large fragments too weakly. A star marks what is adsorbed. Each fragment is alone in its cell on a clean face, where a film that grows is crowded and rough. Energies are electronic, with no zero-point energy unless they say so. The slab is Mo24Si60, with its lowest 48 atoms held, in a cell of 1.24 nm² by 22.5 Å, with a dipole correction. Its k-mesh is 2×2 shifted for structures and 3×3 for energies, which are extrapolated from a Gaussian smearing of 0.2 eV. Each energy had a search for lower electronic states. rev-vdW-DF2's also tested for a magnet, and the other methods have spin only where it found one. Free molecules and solids were relaxed in rev-vdW-DF2 too, in cells and meshes of their own, and each method has one cutoff for them and the slab. Atoms count as bonded within 1.22 times the sum of their covalent radii plus 0.1 Å, and hollows of different stacking aren't told apart. Wavenumbers are with the slab held still, so by the reduced mass the stretch of a bond to one of its atoms is too low, by up to about half where that atom is much the lighter.", "search": "The learned potential PET-MAD relaxed 32 starts, which were made by docking it at random sites. Another learned potential relaxed 48 more starts. DFT relaxed 2 of the proposed structures.", "known_errors": ["Against 9 binding energies of H, O and small molecules on Ru, Rh and Ir, derived from measurements, the mean absolute error was 0.33 eV (29% of the mean size) in rev-vdW-DF2, 0.49 (43%) in r²SCAN+rVV10, 0.33 (29%) in optB88-vdW and 0.29 (25%) in RPBE. In rev-vdW-DF2, all of them were too strong. RPBE's error is mostly that of NH₃ and two alkanes, which it binds too weakly or not at all. In rev-vdW-DF2, 7 differences between them of over 0.2 eV (0.61 on average) were 25% off, and 100% had the right sign. So rev-vdW-DF2 missed our pass mark (0.2 eV and 25%, with differences under 50% off and 85% right in sign). Trends between faces are barely tested. No measured case had a halogen, a precursor or a large ligand, or was on Mo or a compound.", "A random 75 early fragments were searched again, about three times as hard and from another seed. In rev-vdW-DF2 that found a state over 0.1 eV lower (3% of a mean formation energy) in 6 of them, by at most 0.8 eV. The larger ones among them had had about 50 to 65 starts on PET-MAD, where later ones have 112."], "adsorption_energy_eV": {"reaction": "F(g) → F*", "unpaired_electrons_in_the_gas": 1, "rev-vdW-DF2": -5.61, "r²SCAN+rVV10": -5.55, "optB88-vdW": -5.6, "RPBE": -5.22, "range": "0.39 eV, 7% of their mean size (0.06 eV without RPBE)", "signs": "agree"}, "formation_energy_eV": {"reaction": "HF(g) → F* + 0.5 H2(g)", "rev-vdW-DF2": -1.72, "r²SCAN+rVV10": -1.88, "optB88-vdW": -1.8, "RPBE": -1.54, "range": "0.34 eV, 20% of their mean size (0.16 eV without RPBE)", "signs": "agree"}, "desorption": {"about": "Whole, by detailed balance with an ideal gas, assuming that every collision sticks with no barrier, on 15 sites a nm². It may react sooner. The adsorbate's atoms vibrate harmonically on a rigid slab, with imaginary modes and those under 50 cm⁻¹ raised to that, which understates the entropy of what is loosely bound.", "°C": [200, 300, 400], "rev-vdW-DF2_zero_point_change_on_adsorbing_eV": 0.05, "free_energy_of_adsorption_at_10_Pa_eV": {"rev-vdW-DF2": [-4.59, -4.38, -4.18], "r²SCAN+rVV10": [-4.53, -4.32, -4.11], "optB88-vdW": [-4.58, -4.37, -4.16], "RPBE": [-4.2, -3.99, -3.78]}, "log10_rate_constant_per_s": {"rev-vdW-DF2": [-44.7, -34.3, -27.1], "r²SCAN+rVV10": [-44.0, -33.8, -26.6], "optB88-vdW": [-44.5, -34.2, -27.0], "RPBE": [-40.5, -30.9, -24.1], "range": [4.2, 3.4, 3.0], "range_without_RPBE": [0.7, 0.5, 0.5]}}, "in_rev-vdW-DF2": {"bonded": "F to 1 Si", "bonds_to_the_slab_Å": {"F1–Si(s)": [1.63]}, "bader_charge_e": -0.87, "work_function_eV": {"clean": 4.58, "with_it": 4.83}, "largest_move_of_a_slab_atom_Å": 0.12, "wavenumbers_cm-1": "124 139 609", "poses_and_their_eV_above_it_on_the_structures_mesh": [["F to 1 Si", 0.0], ["F to 1 Si", 0.65]], "structure_Å": "F1 0.00 0.00 1.75; Si(s) 0.07 -0.03 0.12"}, "run_times": ["a search for a fragment's poses with the learned potential PET-MAD (85 atoms): 51 s on 16 vCPUs (AMD EPYC).", "relaxations with a learned potential, and not DFT (85 atoms): 3 s on one shared H100.", "rev-vdW-DF2 relaxation of a slab, 3 runs (84 to 85 atoms): 23 to 70 s each on 16 vCPUs (AMD EPYC).", "rev-vdW-DF2 single point on a slab, with a search for lower electronic states, 3 runs (84 to 85 atoms): 14 to 247 s each on 16 vCPUs (AMD EPYC).", "r²SCAN+rVV10 single point on a slab, with a search for lower electronic states, 2 runs (84 to 85 atoms): 67 to 78 s each on 16 vCPUs (AMD EPYC).", "optB88-vdW single point on a slab, with a search for lower electronic states, 2 runs (84 to 85 atoms): 25 to 36 s each on 16 vCPUs (AMD EPYC).", "RPBE single point on a slab, with a search for lower electronic states, 2 runs (84 to 85 atoms): 15 to 24 s each on 16 vCPUs (AMD EPYC).", "rev-vdW-DF2 force constants of an adsorbate by finite differences in the DFT code (85 atoms): 52 s on 16 vCPUs (AMD EPYC)."]}